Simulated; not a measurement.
{"formula": "La6Bi2TeSe3", "space_group": "C2/m", "property": "orbital make-up of the electronic states", "method": {"name": "r²SCAN+rVV10, with Löwdin's projections of the states", "program": "our DFT code", "known_error": "In our tests on 61 crystals, our DFT code and VASP agreed within 0.05 eV on a centre and 1 point on a share nine times in ten, but another choice of orbitals often changes a share by 10 to 60% of itself, and typically moves a centre by 0.1 eV, or by 0.3 for an early metal's d and 0.7 for a metal's p."}, "notes": ["Our DFT code projects the states on free atoms' orbitals, made orthogonal by Löwdin's method, and our own script averages over energy, so counts and shares are approximate.", "A shell's centre is the mean energy of the middle 80% of its filled states, over all its element's atoms, and its marks are the means around their 10% and 90% points. Its count includes its share of the bonds, so a formally empty shell has one too.", "Energies are from the Fermi level, and states are counted down to −12 eV, or −17 for La 5d, Bi 6s, Bi 6p, Te 5s, Te 5p and Se 4p. A shell may have gaps between its marks, so its centre is a mean and needn't be a level. Weight in a distant band can pull a mark far out, and the centre too.", "Densities of states are of both spins, and are converged to about 5%, except beside narrow peaks and in dips. Those at the Fermi level are averaged over about 0.1 eV, so beside a steep edge they take in its tail.", "The rest of the states lies in shells that aren't named, such as most elements' outer s, or in no orbital, as between the atoms. Most metals' empty p shells aren't projected on, so their neighbours' counts and shares take in part of that weight.", "The d shell of La is wide enough to take in part of the neighbours' states, so its weight in the filled states and at the Fermi level can be too high.", "The f shell of La is empty in the free atom, so its count is mixed in from other states, and its weight in the filled states and at the Fermi level depends much on the projection.", "These states are calculated without spin–orbit coupling, which would split Bi 6p, Se 4p and Te 5p."], "structure": {"cell": {"a": 19.511, "b": 4.471, "c": 8.956, "beta": 103.45}, "sites": [["La", "4i", 0.1626, 0, 0.594], ["La", "4i", 0.1714, 0, 0.073], ["La", "4i", 0.4952, 0, 0.2633], ["Bi", "4i", 0.3342, 0, 0.668], ["Te", "2a", 0, 0, 0], ["Se", "2c", 0, 0, 0.5], ["Se", "4i", 0.333, 0, 0.1656]], "relaxed_in": "r²SCAN+rVV10", "starting_structure": "a calculated one from the Alexandria database"}, "values": {"filled_shells": {"La 5d": {"electrons_per_atom": 2.1, "centre_eV": null, "lower_mark_eV": null, "upper_mark_eV": -0.3}, "La 4f": {"electrons_per_atom": 0.2, "centre_eV": -2.01, "lower_mark_eV": -4.5, "upper_mark_eV": -0.1}, "Bi 6s": {"electrons_per_atom": 1.5, "centre_eV": -10.8, "lower_mark_eV": -10.9, "upper_mark_eV": -10.7}, "Bi 6p": {"electrons_per_atom": 3.6, "centre_eV": -2.26, "lower_mark_eV": -3.2, "upper_mark_eV": -1.6}, "Te 5s": {"electrons_per_atom": 1.6, "centre_eV": -12.08, "lower_mark_eV": -12.1, "upper_mark_eV": -12.0}, "Te 5p": {"electrons_per_atom": 4.4, "centre_eV": -3.79, "lower_mark_eV": -4.8, "upper_mark_eV": -3.1}, "Se 4p": {"electrons_per_atom": 4.5, "centre_eV": -4.43, "lower_mark_eV": -5.0, "upper_mark_eV": -3.6}}, "states_at_the_fermi_level_per_eV_per_atom": 0.44, "mean_states_per_eV_per_atom_in_ranges_from_the_fermi_level": {"−1.5 to 0 eV": 0.24, "−0.3 to 0 eV": 0.44, "0 to 0.3 eV": 0.52, "0 to 1.5 eV": 1.42}, "shares_at_the_fermi_level_percent": {"La 5d": 71, "La 4f": 16, "Bi 6p": 4, "Se 4p": 3, "Te 5p": 1, "the rest": 6}, "states_at_the_fermi_level_per_eV_per_atom_of_its_element": {"La 5d": 0.62, "La 4f": 0.14, "Bi 6s": 0.002, "Bi 6p": 0.11, "Te 5s": 0.002, "Te 5p": 0.055, "Se 4p": 0.044}}, "ground_state": {"method": "r²SCAN+rVV10", "program": "our DFT code", "energy_above_hull_meV_per_atom": 26, "magnetic_order": "none"}, "notes_on_the_results": {"notes": ["Part of La 5d lies far down, among the s bands, which pull its lower mark down to −8.3 eV, and can pull its centre too, which comes out at −2.89 eV, so neither is given as a value.", "Within 1.5 eV of the Fermi level the density of states, per eV and atom and averaged over about 0.1 eV, is highest (7.28) at the upper end of that range. Within 1.5 eV of the Fermi level it is lowest (0.061) at −1.25 eV."]}, "run_times": {"this_property": ["Our DFT code, r²SCAN+rVV10 single point with density of states (12 atoms, 256 k-points, 1,800-point k-mesh for the density of states): 2.6 min on 16 vCPUs (AMD EPYC)."]}}